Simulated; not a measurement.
{"title": "Diffusion of Ge through hexagonal NbN, by Nb vacancies", "series": ["Ge in conducting nitrides, on a metal's site", "Guests in hexagonal NbN, on the Nb site"], "method": "Plane-wave PAW DFT in our DFT code, in a neutral periodic cell of the ideal crystal, of fixed size, at 0 K, with no zero-point energy or spin–orbit coupling. The learned potential PET-OMat-S 1.0 proposed starting structures, and gives none of the values. r²SCAN relaxed them with quicker settings: a 2×2×2 k-mesh, a smearing of 0.2 eV, coarser grids, larger cores for a host's late metals, and plane waves that fade out around 390 eV. r²SCAN's energies are single points at those structures, on a 6×6×6 mesh (interpolated from a coarser one) with that cutoff at 510 eV and a search for lower electronic and magnetic states, and are extrapolated from a smearing of 0.1 eV to none. PBEsol, RPBE and optB86b-vdW gave single points on the coarse mesh, with spin only where r²SCAN has moments and with those structures stretched to each one's own lattice, and take r²SCAN's correction for the mesh.", "search": "The potential found 10 forms and tried 65 paths between them. r²SCAN then made 13 relaxations, screened the saddles that could matter by single points, and made 12 climbing-image elastic bands, from bent starts. No saddle's vibrations were calculated. The search allows one vacancy, within 5.2 Å of the guest, and at most one host atom on a wrong site, so it leaves out clusters of vacancies. This is diffusion through the perfect lattice, while in a real film grain boundaries are often much faster.", "definitions": "The migration barrier is the highest saddle of the lowest path found on which the guest can travel without end, over the defect's lowest form. The pair has to travel as a whole, so the vacancy must also get round the guest, or leave it and come back. A binding energy is positive where the two attract. The activation energies are the highest saddle over the lone guest on its site, with and without the cost of making the vacancy, and hold at low temperature while few guests are paired. But where a vacancy costs less than the binding energy, most guests on these sites are paired in equilibrium, so the one with equilibrium vacancies counts from the pair, and equals the migration barrier. Clusters aren't allowed for. A guest that prefers another sort of site has to pay that difference too. A removed host atom goes to a reservoir at either of two limits. Each is where the host meets that pure element (body-centred cubic Nb; N₂ gas) or, if that comes first, where the other element's vacancies cost nothing. Each method has its own limits, which are named as in r²SCAN. These are outer bounds, which ignore antisites, the host's other compounds and any that the guest would form. A relaxation volume is by how much the defect would swell the crystal at a fixed shape (which the bulk modulus also assumes), and directions are on the conventional cell's three axes.", "known_errors": "Against measurements, the main method's activation energies with equilibrium vacancies, taken at a pure element's chemical potential or midway between the two and not at these records' narrower limits, were 51% off on average (2.25 eV, and at worst 101% too high, for Mo in MoSi₂) for 10 cases in TiC, ZrC, NbC, NiAl, MoSi₂, TiSi₂, CoSi₂ and TiN, and 9 were too high. That misses our mark for the values. The other functionals erred alike. The cell's size and the search's limits explain a part. The rest, which wasn't tested, is probably that real samples are off stoichiometry, and diffuse by clusters of defects or along boundaries. So diffusion in a real film may be many decades faster. The barrier wasn't checked apart from the other terms. In tests, a final mesh 1.6 times as dense moved 9 barriers by 0.01 eV on average (0.4% of their size, and 0.03 eV at most), and 21 vacancies' formation energies by 0.03 eV on average (1.4% of their size, and 0.13 eV at most). Cells of twice the size moved 14 barriers by 0.09 eV on average (3.0% of their size, and 0.39 eV at most), and 12 vacancies' formation energies by 0.07 eV on average (2.3% of their size, and 0.29 eV at most). VASP in our DFT code's place moved 7 barriers by 0.01 eV on average (0.3% of their size, and 0.02 eV at most), and 4 vacancies' formation energies by 0.01 eV on average (0.3% of their size, and 0.02 eV at most). The search can miss a lower path or form. Of 53 routes that a test searched again, twice as hard and with other potentials, 4 ended with a saddle or a resting form over 0.1 eV lower, and 2 with one that much higher, by up to 23% of the barrier. Binding energies are less sure in proportion. The denser mesh moved 7 of them by 0.03 eV on average (9% of their size, and 0.06 eV at most), and the larger cells moved 10 by 0.04 eV (10%, and 0.14 eV at most).", "host": {"name": "hexagonal NbN", "structure": "WC type", "space_group": "P-6m2 (187)", "r²SCAN lattice constants, Å": [2.953, 2.953, 2.876], "r²SCAN bulk modulus, GPa": 332, "supercell": "128 sites, at least 11.5 Å from their images", "formation energy, eV per atom": {"r²SCAN": -1.33, "PBEsol": -1.33, "RPBE": -0.95, "optB86b-vdW": -1.34}, "r²SCAN mean Bader charges, e": {"Nb": 1.59, "N": -1.59}, "r²SCAN chemical potentials, in eV from the pure elements'": {"Nb-rich": {"Nb": 0.0, "N": -2.66}, "N-rich": {"Nb": -2.66, "N": 0.0}}}, "values": {"migration barrier, eV": {"r²SCAN": 2.41, "PBEsol": 2.41, "RPBE": 2.13, "optB86b-vdW": 2.34}, "vacancy's formation energy, eV": {"against pure Nb": {"r²SCAN": 3.69, "PBEsol": 3.69, "RPBE": 3.07, "optB86b-vdW": 3.71}, "Nb-rich": {"r²SCAN": 3.69, "PBEsol": 3.69, "RPBE": 3.07, "optB86b-vdW": 3.71}, "N-rich": {"r²SCAN": 1.03, "PBEsol": 1.03, "RPBE": 1.17, "optB86b-vdW": 1.04}}, "activation energy with equilibrium vacancies, eV": {"Nb-rich": {"r²SCAN": 5.75, "PBEsol": 5.99, "RPBE": 5.08, "optB86b-vdW": 5.92}, "N-rich": {"r²SCAN": 3.09, "PBEsol": 3.32, "RPBE": 3.17, "optB86b-vdW": 3.25}}, "binding energy of the lowest pair, eV": {"r²SCAN": 0.35, "PBEsol": 0.11, "RPBE": 0.12, "optB86b-vdW": 0.13}, "activation energy at a fixed concentration of vacancies, eV": {"r²SCAN": 2.06, "PBEsol": 2.3, "RPBE": 2.0, "optB86b-vdW": 2.21}, "r²SCAN binding energy of a pair 5.11 Å apart, partly with the quicker settings, eV": -0.03, "the path's highest hop that moves the guest": {"in which": "the guest moves 1.66 Å", "its top over the lowest pair, eV": {"r²SCAN": 0.24, "PBEsol": 0.09, "RPBE": 0.05, "optB86b-vdW": 0.08}}, "directions": "That barrier is for travel within the (0 0 1) plane or any equivalent. A vacancy that goes further than 5.2 Å from the guest wasn't tried, and might open more directions at that barrier.", "migration barrier in all three dimensions (an upper bound), eV": {"r²SCAN": 3.57, "PBEsol": 3.44, "RPBE": 3.19, "optB86b-vdW": 3.37}, "agreement": "r²SCAN, PBEsol, RPBE and optB86b-vdW put the migration barrier from 2.13 to 2.41 eV, a spread of 12% of r²SCAN's value."}, "rates": {"about": "Each is log₁₀ of a rate in s⁻¹, as ν exp(−E/kT) with that functional's energy. ν is 3.8 THz, the frequency in a sine-shaped well of the limiting hop's r²SCAN height, length and mass. That leaves out the entropy and the number of equivalent hops, which can add two or more decades, and an error of 0.1 eV is 0.75 decades at 400 °C.", "one pair's passages over the highest saddle": {"100 °C": {"r²SCAN": -19.9, "PBEsol": -20.0, "RPBE": -16.1, "optB86b-vdW": -19.0}, "400 °C": {"r²SCAN": -5.4, "PBEsol": -5.5, "RPBE": -3.3, "optB86b-vdW": -4.9}, "800 °C": {"r²SCAN": 1.3, "PBEsol": 1.3, "RPBE": 2.6, "optB86b-vdW": 1.6}}}, "the lowest form, in r²SCAN": {"form": "The guest lies off the sites, 1.48 Å from the nearest. Empty sites: Nb (1.5 Å from the guest), Nb (1.5 Å from the guest).", "guest's nearest atoms' distances, Å": {"N": [1.84, 1.84]}, "guest's Bader charge, e": 1.22, "guest's Bader volume, Å³": 12.4, "guest's moment, μB": 0.0, "relaxation volume, Å³": -1.7, "atoms around the guest (x y z from it, Å)": "N 0.00 -1.07 -1.50; N 0.00 -1.07 1.50; Nb 0.00 2.47 0.00; N 1.47 1.68 -1.50; N 1.47 1.68 1.50; N -1.48 1.68 -1.50; N -1.48 1.68 1.50; Nb 0.00 -2.75 0.00; Nb 1.51 -0.13 -2.80; Nb 1.51 -0.13 2.80; Nb -1.51 -0.13 -2.80; Nb -1.51 -0.13 2.80"}, "the highest saddle, in r²SCAN": {"on a hop in which": "an atom of Nb moves 2.81 Å", "that atom's nearest atoms' distances, Å": {"N": [1.95, 1.95]}, "guest's nearest atoms' distances, Å": {"N": [2.23, 2.23, 2.23, 2.23, 2.6, 2.6], "Nb": [2.71, 2.71]}, "guest's Bader charge, e": 0.64, "guest's Bader volume, Å³": 13.4, "guest's moment, μB": 0.0, "relaxation volume, Å³": 0.3, "atoms around the guest (x y z from it, Å)": "N -1.27 -1.03 -1.52; N 0.26 1.62 -1.52; N -1.27 -1.03 1.52; N 0.26 1.62 1.52; N 1.72 -0.99 -1.68; N 1.72 -0.99 1.69; Nb -2.70 -0.15 0.00; Nb -1.22 2.41 0.00; Nb 0.25 -0.14 -2.90; Nb 0.25 -0.14 2.90; Nb -1.16 -2.71 0.00; Nb 1.77 2.36 0.00; Nb 2.56 -1.48 0.00; N -2.71 1.56 -1.43; N -2.71 1.56 1.43"}, "path": {"about": "Energies here are r²SCAN's with the quicker settings, over form A, which is the lowest with the final ones. These hops can be repeated without end, and each round advances the guest by 2.56 Å along [1 -1 0] on average.", "forms": {"A": {"energy, eV": 0.0, "form": "The guest lies off the sites, 1.48 Å from the nearest. Empty sites: Nb (1.5 Å from the guest), Nb (1.5 Å from the guest)."}, "B": {"energy, eV": 0.16, "form": "The guest is on a site of Nb, 0.28 Å from its centre. Empty site: Nb (3.1 Å from the guest)."}, "C": {"energy, eV": 1.62, "form": "The guest is on a site of Nb, 0.59 Å from its centre. Empty or shared sites: Nb (3.4 Å from the guest), Nb (3.5 Å from the guest). An atom of Nb (2.4 Å from the guest) lies off the sites, 2.13 Å from an atom of N."}}, "hops": [{"from": "A", "to": "B", "in which": "the guest moves 1.66 Å", "top, eV": 0.21}, {"from": "B", "to": "C", "in which": "an atom of Nb moves 1.47 Å", "top, eV": 1.66}, {"from": "C", "to": "B", "in which": "an atom of Nb moves 1.72 Å", "top, eV": 1.66}, {"from": "B", "to": "B", "in which": "an atom of Nb moves 2.81 Å", "top, eV": 2.38}, {"from": "B", "to": "A", "in which": "the guest moves 1.66 Å", "top, eV": 0.21}]}, "run_times": ["r²SCAN relaxation of the perfect supercell, in our DFT code (128 atoms): 78 s on 16 vCPUs (AMD EPYC).", "r²SCAN single points at the full cutoff, on the fine mesh with a search for lower electronic states, and on the coarse mesh, in our DFT code, 2 runs (127 to 128 atoms): 542 to 914 s each on 16 vCPUs (AMD EPYC).", "single points in PBEsol, RPBE, optB86b-vdW, in our DFT code, 2 runs (127 to 128 atoms): 111 to 141 s each on 8 vCPUs (AMD EPYC).", "relaxations of a reference crystal or molecule in each functional, in our DFT code, 8 runs (1 to 8 atoms): 7 to 21 s each on 8 vCPUs (AMD EPYC).", "a search for forms and paths with the learned potential PET-OMat-S 1.0, which only proposes structures (127 atoms): 799 s on 8 vCPUs (AMD EPYC).", "a stretch of the search for the lowest path, which is many r²SCAN relaxations and elastic bands, in our DFT code (127 atoms): 426 s on one H100.", "r²SCAN single points at the full cutoff, on the fine mesh with a search for lower electronic states, and on the coarse mesh, in our DFT code, 6 runs (127 to 128 atoms): 33 to 81 s each on one H100.", "single points in PBEsol, RPBE, optB86b-vdW, in our DFT code, 2 runs (127 to 128 atoms): 11 to 82 s each on one H100.", "a search for single sites' forms with the learned potential PET-OMat-S 1.0, which only proposes structures, 2 runs (127 to 128 atoms): 107 to 329 s each on 4 vCPUs (AMD EPYC).", "r²SCAN relaxations of one site, in our DFT code, 2 runs (127 to 128 atoms): 106 to 113 s each on 8 vCPUs (AMD EPYC, AMD EPYC 9755)."]}